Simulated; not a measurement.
{"material": "amorphous In₀.₆Hf₀.₄O₁.₇ on GaN", "family": "amorphous insulators on GaN and silicon carbide", "design": {"channel": "GaN", "host": "In", "guest": "Hf", "share": 0.4, "nitrogen": 0}, "what": "one periodic stack of amorphous In₀.₆Hf₀.₄O₁.₇ and GaN(0001), with two interfaces", "formula": "Ga120Hf17In26H18N120O82", "method": "Quenched from the melt with the learned potential PET-MAD, and partly relaxed in r²SCAN with the channel's inner planes held. The barriers use this stack's line-up, HSE06 edges for the channel, and dielectric-dependent PBE0 edges for the vibrating glass. The channel is two mirrored halves, whose backs are capped with hydrogen and face each other across a gap.", "check_against_measurements": {"summary": "Barriers for holes were compared with 18 photoemission values from three groups, mostly of simple oxides on GaN. A change of insulator within one group's values was 0.63 eV off, against 1.03 eV for predicting no change, but among the metal oxides alone it was hardly better than predicting no change. Barriers for electrons failed the same check (1.6 eV off, no better than no change), and oxynitrides, the interface's own dipole and the other properties are unchecked.", "properties": {"barrier for holes": {"bar": "missed, with an error in a change of 0.63 eV, where 0.5 was allowed and predicting no change gives 1.03", "least_change_taken_as_resolved": "0.65 eV"}}, "failed": {"barrier for electrons": "an error in a change of 1.63 eV, against a bar of 0.50 and 1.60 for predicting no change"}}, "known_limit": "Against 12 measured cases on GaN and SiC, ten of this method's conduction edges were within about 0.8 eV, as often high as low. MgO's was about 3 eV too low, and that of an oxide of Al and Ti 1.5 eV too high. So a change in the barrier for electrons between insulators was no better than predicting none.", "caveats": ["By our own rule, a cell is partly crystallised if its cations' strongest Bragg peak is over half a perfect crystal's. Glassy ones have 0.15 to 0.4 of it, and some lie between.", "The hybrid's gaps of these glasses can miss those of real films by about 2 eV either way. Silica's is 9.9 eV against a measured 8.9 (Afanas'ev and Stesmans, 2000), and MgO's barriers on GaN are 2.3 eV for holes and 0.1 for electrons, against a measured 1.2 and 2.8 (Supardan and colleagues, 2019)."], "quench_ps": 13.8, "partly_crystallised": false, "strongest_bragg_peak_of_the_cations": 0.216, "barriers_ev": {"electrons": -0.336, "holes": 0.952}, "r2scan_gap_at_one_k_point_ev": 2.111, "largest_force_left_ev_angstrom": 0.063, "structure_from_learned_potential": {"lattice_angstrom": [[9.567, 5.524, 0.0], [-9.567, 5.524, 0.0], [0.0, 0.0, 47.455]], "sites_fractional": [["Ga", 0.9983, 0.4976, 0.5919], ["Ga", 0.1613, 0.8302, 0.5907], ["Ga", 0.9981, 0.9985, 0.5906], ["Ga", 0.1624, 0.3278, 0.5884], ["Ga", 0.3291, 0.6677, 0.5911], ["Ga", 0.3304, 0.1613, 0.5919], ["Ga", 0.4917, 0.4924, 0.5914], ["Ga", 0.6596, 0.8281, 0.5927], ["Ga", 0.499, 0.9975, 0.5925], ["Ga", 0.6632, 0.3274, 0.5937], ["Ga", 0.8261, 0.6616, 0.5905], ["Ga", 0.8308, 0.1616, 0.5893], ["N", 0.1625, 0.6648, 0.5774], ["N", 0.3316, 0.9951, 0.5782], ["N", 0.1666, 0.163, 0.5765], ["N", 0.33, 0.4996, 0.5777], ["N", 0.4971, 0.8318, 0.5779], ["N", 0.4979, 0.3289, 0.5787], ["N", 0.6595, 0.6608, 0.5782], ["N", 0.8279, 0.992, 0.5777], ["N", 0.6633, 0.1638, 0.5778], ["N", 0.828, 0.4945, 0.5787], ["N", 0.993, 0.8287, 0.5774], ["N", 0.9964, 0.3317, 0.5771], ["Ga", 0.1662, 0.6664, 0.5366], ["Ga", 0.3336, 0.9994, 0.537], ["Ga", 0.1671, 0.1659, 0.536], ["Ga", 0.3336, 0.5006, 0.5365], ["Ga", 0.5, 0.8336, 0.5369], ["Ga", 0.5002, 0.3327, 0.5372], ["Ga", 0.6657, 0.6663, 0.5369], ["Ga", 0.8324, 0.9982, 0.5366], ["Ga", 0.6656, 0.1665, 0.5368], ["Ga", 0.8324, 0.4987, 0.5372], ["Ga", 0.9991, 0.8327, 0.5365], ["Ga", 0.9993, 0.3336, 0.5362], ["N", 0.0, 0.5, 0.523], ["N", 0.1667, 0.8333, 0.523], ["N", 0.0, 0.0, 0.523], ["N", 0.1667, 0.3333, 0.523], ["N", 0.3333, 0.6667, 0.523], ["N", 0.3333, 0.1667, 0.523], ["N", 0.5, 0.5, 0.523], ["N", 0.6667, 0.8333, 0.523], ["N", 0.5, 0.0, 0.523], ["N", 0.6667, 0.3333, 0.523], ["N", 0.8333, 0.6667, 0.523], ["N", 0.8333, 0.1667, 0.523], ["Ga", 0.0, 0.5, 0.4818], ["Ga", 0.1667, 0.8333, 0.4818], ["Ga", 0.0, 0.0, 0.4818], ["Ga", 0.1667, 0.3333, 0.4818], ["Ga", 0.3333, 0.6667, 0.4818], ["Ga", 0.3333, 0.1667, 0.4818], ["Ga", 0.5, 0.5, 0.4818], ["Ga", 0.6667, 0.8333, 0.4818], ["Ga", 0.5, 0.0, 0.4818], ["Ga", 0.6667, 0.3333, 0.4818], ["Ga", 0.8333, 0.6667, 0.4818], ["Ga", 0.8333, 0.1667, 0.4818], ["N", 0.1667, 0.6667, 0.4683], ["N", 0.3333, 1.0, 0.4683], ["N", 0.1667, 0.1667, 0.4683], ["N", 0.3333, 0.5, 0.4683], ["N", 0.5, 0.8333, 0.4683], ["N", 0.5, 0.3333, 0.4683], ["N", 0.6667, 0.6667, 0.4683], ["N", 0.8333, 1.0, 0.4683], ["N", 0.6667, 0.1667, 0.4683], ["N", 0.8333, 0.5, 0.4683], ["N", 0.0, 0.8333, 0.4683], ["N", 1.0, 0.3333, 0.4683], ["Ga", 0.1667, 0.6667, 0.4271], ["Ga", 0.3333, 1.0, 0.4271], ["Ga", 0.1667, 0.1667, 0.4271], ["Ga", 0.3333, 0.5, 0.4271], ["Ga", 0.5, 0.8333, 0.4271], ["Ga", 0.5, 0.3333, 0.4271], ["Ga", 0.6667, 0.6667, 0.4271], ["Ga", 0.8333, 1.0, 0.4271], ["Ga", 0.6667, 0.1667, 0.4271], ["Ga", 0.8333, 0.5, 0.4271], ["Ga", 0.0, 0.8333, 0.4271], ["Ga", 1.0, 0.3333, 0.4271], ["N", 0.0, 0.5, 0.4136], ["N", 0.1667, 0.8333, 0.4136], ["N", 0.0, 0.0, 0.4136], ["N", 0.1667, 0.3333, 0.4136], ["N", 0.3333, 0.6667, 0.4136], ["N", 0.3333, 0.1667, 0.4136], ["N", 0.5, 0.5, 0.4136], ["N", 0.6667, 0.8333, 0.4136], ["N", 0.5, 0.0, 0.4136], ["N", 0.6667, 0.3333, 0.4136], ["N", 0.8333, 0.6667, 0.4136], ["N", 0.8333, 0.1667, 0.4136], ["Ga", 0.0, 0.5, 0.3723], ["Ga", 0.1667, 0.8333, 0.3723], ["Ga", 0.0, 0.0, 0.3723], ["Ga", 0.1667, 0.3333, 0.3723], ["Ga", 0.3333, 0.6667, 0.3723], ["Ga", 0.3333, 0.1667, 0.3723], ["Ga", 0.5, 0.5, 0.3723], ["Ga", 0.6667, 0.8333, 0.3723], ["Ga", 0.5, 0.0, 0.3723], ["Ga", 0.6667, 0.3333, 0.3723], ["Ga", 0.8333, 0.6667, 0.3723], ["Ga", 0.8333, 0.1667, 0.3723], ["N", 0.1667, 0.6667, 0.3588], ["N", 0.3333, 1.0, 0.3588], ["N", 0.1667, 0.1667, 0.3588], ["N", 0.3333, 0.5, 0.3588], ["N", 0.5, 0.8333, 0.3588], ["N", 0.5, 0.3333, 0.3588], ["N", 0.6667, 0.6667, 0.3588], ["N", 0.8333, 1.0, 0.3588], ["N", 0.6667, 0.1667, 0.3588], ["N", 0.8333, 0.5, 0.3588], ["N", 0.0, 0.8333, 0.3588], ["N", 1.0, 0.3333, 0.3588], ["H", 0.3333, 1.0, 0.3373], ["H", 0.1667, 0.1667, 0.3373], ["H", 0.3333, 0.5, 0.3373], ["H", 0.5, 0.8333, 0.3373], ["H", 0.6667, 0.6667, 0.3373], ["H", 0.6667, 0.1667, 0.3373], ["H", 0.8333, 0.5, 0.3373], ["H", 0.0, 0.8333, 0.3373], ["H", 1.0, 0.3333, 0.3373], ["Ga", 0.0002, 0.4979, 0.0013], ["Ga", 0.1668, 0.8298, 0.9984], ["Ga", 0.0021, 0.998, 0.9993], ["Ga", 0.1682, 0.3313, 0.0003], ["Ga", 0.335, 0.6673, 0.0011], ["Ga", 0.3388, 0.1653, 0.9988], ["Ga", 0.5038, 0.5027, 0.9996], ["Ga", 0.6683, 0.8356, 0.0002], ["Ga", 0.4992, 0.999, 0.0017], ["Ga", 0.6673, 0.3345, 0.0022], ["Ga", 0.835, 0.6667, 0.9998], ["Ga", 0.8291, 0.1661, 0.0005], ["N", 0.1677, 0.6662, 0.014], ["N", 0.3305, 0.9969, 0.0132], ["N", 0.1704, 0.1643, 0.0129], ["N", 0.3353, 0.4997, 0.013], ["N", 0.502, 0.8335, 0.0142], ["N", 0.4997, 0.3355, 0.0138], ["N", 0.6689, 0.6681, 0.0132], ["N", 0.8357, 0.9998, 0.0133], ["N", 0.6642, 0.1663, 0.0148], ["N", 0.8346, 0.5016, 0.0141], ["N", 0.0014, 0.8318, 0.0128], ["N", 0.0013, 0.3313, 0.0138], ["Ga", 0.1669, 0.6673, 0.0547], ["Ga", 0.3323, 0.9996, 0.0544], ["Ga", 0.1674, 0.166, 0.0542], ["Ga", 0.3336, 0.4998, 0.0545], ["Ga", 0.5005, 0.8334, 0.055], ["Ga", 0.4994, 0.3335, 0.0547], ["Ga", 0.667, 0.6668, 0.0545], ["Ga", 0.8339, 0.9999, 0.0544], ["Ga", 0.6666, 0.1665, 0.0553], ["Ga", 0.8337, 0.5007, 0.055], ["Ga", 0.0005, 0.8333, 0.0542], ["Ga", 0.0003, 0.3329, 0.0547], ["N", 0.0, 0.5, 0.0682], ["N", 0.1667, 0.8333, 0.0682], ["N", 0.0, 0.0, 0.0682], ["N", 0.1667, 0.3333, 0.0682], ["N", 0.3333, 0.6667, 0.0682], ["N", 0.3333, 0.1667, 0.0682], ["N", 0.5, 0.5, 0.0682], ["N", 0.6667, 0.8333, 0.0682], ["N", 0.5, 0.0, 0.0682], ["N", 0.6667, 0.3333, 0.0682], ["N", 0.8333, 0.6667, 0.0682], ["N", 0.8333, 0.1667, 0.0682], ["Ga", 0.0, 0.5, 0.1095], ["Ga", 0.1667, 0.8333, 0.1095], ["Ga", 0.0, 0.0, 0.1095], ["Ga", 0.1667, 0.3333, 0.1095], ["Ga", 0.3333, 0.6667, 0.1095], ["Ga", 0.3333, 0.1667, 0.1095], ["Ga", 0.5, 0.5, 0.1095], ["Ga", 0.6667, 0.8333, 0.1095], ["Ga", 0.5, 0.0, 0.1095], ["Ga", 0.6667, 0.3333, 0.1095], ["Ga", 0.8333, 0.6667, 0.1095], ["Ga", 0.8333, 0.1667, 0.1095], ["N", 0.1667, 0.6667, 0.1229], ["N", 0.3333, 1.0, 0.1229], ["N", 0.1667, 0.1667, 0.1229], ["N", 0.3333, 0.5, 0.1229], ["N", 0.5, 0.8333, 0.1229], ["N", 0.5, 0.3333, 0.1229], ["N", 0.6667, 0.6667, 0.1229], ["N", 0.8333, 1.0, 0.1229], ["N", 0.6667, 0.1667, 0.1229], ["N", 0.8333, 0.5, 0.1229], ["N", 0.0, 0.8333, 0.1229], ["N", 1.0, 0.3333, 0.1229], ["Ga", 0.1667, 0.6667, 0.1642], ["Ga", 0.3333, 1.0, 0.1642], ["Ga", 0.1667, 0.1667, 0.1642], ["Ga", 0.3333, 0.5, 0.1642], ["Ga", 0.5, 0.8333, 0.1642], ["Ga", 0.5, 0.3333, 0.1642], ["Ga", 0.6667, 0.6667, 0.1642], ["Ga", 0.8333, 1.0, 0.1642], ["Ga", 0.6667, 0.1667, 0.1642], ["Ga", 0.8333, 0.5, 0.1642], ["Ga", 0.0, 0.8333, 0.1642], ["Ga", 1.0, 0.3333, 0.1642], ["N", 0.0, 0.5, 0.1777], ["N", 0.1667, 0.8333, 0.1777], ["N", 0.0, 0.0, 0.1777], ["N", 0.1667, 0.3333, 0.1777], ["N", 0.3333, 0.6667, 0.1777], ["N", 0.3333, 0.1667, 0.1777], ["N", 0.5, 0.5, 0.1777], ["N", 0.6667, 0.8333, 0.1777], ["N", 0.5, 0.0, 0.1777], ["N", 0.6667, 0.3333, 0.1777], ["N", 0.8333, 0.6667, 0.1777], ["N", 0.8333, 0.1667, 0.1777], ["Ga", 0.0, 0.5, 0.2189], ["Ga", 0.1667, 0.8333, 0.2189], ["Ga", 0.0, 0.0, 0.2189], ["Ga", 0.1667, 0.3333, 0.2189], ["Ga", 0.3333, 0.6667, 0.2189], ["Ga", 0.3333, 0.1667, 0.2189], ["Ga", 0.5, 0.5, 0.2189], ["Ga", 0.6667, 0.8333, 0.2189], ["Ga", 0.5, 0.0, 0.2189], ["Ga", 0.6667, 0.3333, 0.2189], ["Ga", 0.8333, 0.6667, 0.2189], ["Ga", 0.8333, 0.1667, 0.2189], ["N", 0.1667, 0.6667, 0.2324], ["N", 0.3333, 1.0, 0.2324], ["N", 0.1667, 0.1667, 0.2324], ["N", 0.3333, 0.5, 0.2324], ["N", 0.5, 0.8333, 0.2324], ["N", 0.5, 0.3333, 0.2324], ["N", 0.6667, 0.6667, 0.2324], ["N", 0.8333, 1.0, 0.2324], ["N", 0.6667, 0.1667, 0.2324], ["N", 0.8333, 0.5, 0.2324], ["N", 0.0, 0.8333, 0.2324], ["N", 1.0, 0.3333, 0.2324], ["H", 0.3333, 1.0, 0.2539], ["H", 0.1667, 0.1667, 0.2539], ["H", 0.3333, 0.5, 0.2539], ["H", 0.5, 0.8333, 0.2539], ["H", 0.6667, 0.6667, 0.2539], ["H", 0.6667, 0.1667, 0.2539], ["H", 0.8333, 0.5, 0.2539], ["H", 0.0, 0.8333, 0.2539], ["H", 1.0, 0.3333, 0.2539], ["O", 0.3254, 0.8745, 0.7428], ["In", 0.3202, 0.5309, 0.7154], ["O", 0.9476, 0.5157, 0.8048], ["O", 0.7352, 0.3164, 0.9123], ["O", 0.2527, 0.541, 0.8618], ["In", 0.4491, 0.6834, 0.8713], ["O", 0.5533, 0.7282, 0.9104], ["Hf", 0.5619, 0.1756, 0.9376], ["O", 0.138, 0.9706, 0.7363], ["O", 0.8259, 0.6659, 0.9599], ["Hf", 0.6888, 0.1565, 0.6547], ["O", 0.4837, 0.875, 0.8558], ["O", 0.0025, 0.5068, 0.9629], ["O", 0.9485, 0.1189, 0.7257], ["Hf", 0.2923, 0.0041, 0.7691], ["Hf", 0.4994, 0.0283, 0.717], ["In", 0.7718, 0.6, 0.7099], ["O", 0.8121, 0.1606, 0.9627], ["O", 0.0867, 0.8246, 0.6805], ["Hf", 0.8336, 0.3297, 0.8245], ["O", 0.8506, 0.8247, 0.9092], ["O", 0.115, 0.8665, 0.79], ["In", 0.9793, 0.4102, 0.7047], ["In", 0.0404, 0.8654, 0.9323], ["O", 0.1433, 0.1958, 0.8582], ["O", 0.1619, 0.3232, 0.627], ["Hf", 0.1673, 0.6422, 0.9366], ["In", 0.9727, 0.009, 0.8782], ["In", 0.6175, 0.6204, 0.8092], ["O", 0.6278, 0.7901, 0.631], ["In", 0.2963, 0.4929, 0.6495], ["O", 0.1721, 0.317, 0.9613], ["In", 0.3311, 0.8964, 0.8358], ["O", 0.1034, 0.4793, 0.9097], ["Hf", 0.812, 0.9518, 0.7008], ["O", 0.3186, 0.6705, 0.6301], ["O", 0.4553, 0.6363, 0.6778], ["O", 0.6517, 0.2979, 0.633], ["O", 0.5674, 0.1717, 0.6855], ["O", 0.1316, 0.8316, 0.6292], ["O", 0.4554, 0.6126, 0.7484], ["O", 0.004, 0.0413, 0.6804], ["O", 0.3593, 0.8724, 0.6908], ["O", 0.165, 0.5976, 0.7164], ["O", 0.1486, 0.0168, 0.9004], ["O", 0.8355, 0.1751, 0.8043], ["In", 0.8563, 0.1556, 0.7602], ["In", 0.8378, 0.4946, 0.9383], ["Hf", 0.3017, 0.1818, 0.8774], ["O", 0.4874, 0.3371, 0.8547], ["O", 0.9159, 0.848, 0.8447], ["O", 0.6267, 0.8081, 0.7998], ["In", 0.0043, 0.2, 0.6539], ["O", 0.3289, 0.1389, 0.6305], ["Hf", 0.1614, 0.7775, 0.7157], ["O", 0.8866, 0.3503, 0.7455], ["O", 0.0026, 0.9974, 0.9601], ["O", 0.498, 0.4234, 0.7978], ["O", 0.0085, 0.6616, 0.9132], ["O", 0.8087, 0.6491, 0.631], ["O", 0.8272, 0.5303, 0.8606], ["O", 0.9123, 0.0048, 0.7792], ["Hf", 0.9755, 0.6554, 0.6508], ["In", 0.6002, 0.8091, 0.7566], ["O", 0.3384, 0.0797, 0.8473], ["O", 0.7984, 0.0051, 0.8586], ["In", 0.8182, 0.9698, 0.8171], ["O", 0.4962, 0.9988, 0.9628], ["O", 0.1597, 0.3876, 0.6843], ["O", 0.4249, 0.0213, 0.8011], ["O", 0.0031, 0.5207, 0.6303], ["Hf", 0.6471, 0.3687, 0.8803], ["O", 0.6456, 0.8173, 0.9611], ["In", 0.6541, 0.0512, 0.8731], ["O", 0.6022, 0.4777, 0.6802], ["In", 0.9827, 0.7198, 0.8192], ["O", 0.5921, 0.0301, 0.914], ["O", 0.6733, 0.3397, 0.9636], ["O", 0.6677, 0.2267, 0.8543], ["In", 0.7818, 0.6908, 0.8733], ["O", 0.4491, 0.1473, 0.7402], ["O", 0.9786, 0.1744, 0.9023], ["Hf", 0.6708, 0.6786, 0.936], ["O", 0.2925, 0.3395, 0.7325], ["O", 0.3365, 0.6859, 0.9623], ["O", 0.7818, 0.7642, 0.6828], ["O", 0.0217, 0.0241, 0.6287], ["O", 0.1358, 0.7436, 0.8479], ["In", 0.828, 0.4863, 0.7679], ["O", 0.6716, 0.3178, 0.801], ["In", 0.4661, 0.8237, 0.6579], ["In", 0.9762, 0.1638, 0.9442], ["O", 0.9727, 0.3696, 0.8571], ["O", 0.4745, 0.4752, 0.6311], ["O", 0.328, 0.7712, 0.9118], ["O", 0.6494, 0.0052, 0.7405], ["O", 0.3292, 0.1865, 0.7854], ["O", 0.9079, 0.5439, 0.6868], ["O", 0.5134, 0.514, 0.9595], ["O", 0.1544, 0.8091, 0.9594], ["In", 0.9474, 0.8499, 0.7613], ["O", 0.815, 0.6731, 0.7914], ["O", 0.6014, 0.6496, 0.8523], ["O", 0.2945, 0.3455, 0.9009], ["O", 0.2824, 0.1561, 0.6817], ["O", 0.4675, 0.224, 0.9061], ["O", 0.6763, 0.5353, 0.9078], ["In", 0.3499, 0.3328, 0.9409], ["O", 0.3814, 0.1816, 0.9602], ["O", 0.5267, 0.9987, 0.6315], ["O", 0.6554, 0.9701, 0.6816], ["O", 0.9588, 0.6809, 0.7383], ["O", 0.8672, 0.2393, 0.6792], ["O", 0.6667, 0.4713, 0.7433], ["Hf", 0.1282, 0.3514, 0.8796], ["In", 0.0505, 0.574, 0.8742], ["Hf", 0.4746, 0.2352, 0.8159], ["O", 0.7728, 0.819, 0.7341], ["Hf", 0.4949, 0.8454, 0.9364], ["O", 0.8331, 0.1551, 0.6277], ["In", 0.4579, 0.354, 0.7548], ["Hf", 0.1533, 0.0017, 0.654], ["In", 0.4811, 0.2808, 0.6611], ["In", 0.1537, 0.1497, 0.7153], ["Hf", 0.6385, 0.6418, 0.654]]}, "structure_after_r2scan": {"lattice_angstrom": [[9.567, 5.524, 0.0], [-9.567, 5.524, 0.0], [0.0, 0.0, 47.455]], "sites_fractional": [["Ga", 0.9998, 0.4988, 0.5915], ["Ga", 0.163, 0.8316, 0.5906], ["Ga", 0.9996, 0.9996, 0.5906], ["Ga", 0.164, 0.3293, 0.5885], ["Ga", 0.3306, 0.6688, 0.5911], ["Ga", 0.3316, 0.1621, 0.5919], ["Ga", 0.4936, 0.4937, 0.5915], ["Ga", 0.6612, 0.8292, 0.5925], ["Ga", 0.501, 0.9987, 0.5924], ["Ga", 0.6644, 0.3285, 0.5933], ["Ga", 0.8279, 0.663, 0.5907], ["Ga", 0.8322, 0.1631, 0.5892], ["N", 0.1642, 0.6662, 0.5773], ["N", 0.3333, 0.9963, 0.5782], ["N", 0.1678, 0.1642, 0.5766], ["N", 0.3316, 0.5007, 0.5778], ["N", 0.4987, 0.8328, 0.5778], ["N", 0.4988, 0.3299, 0.5787], ["N", 0.6613, 0.6619, 0.5783], ["N", 0.8296, 0.9935, 0.5778], ["N", 0.665, 0.1651, 0.5777], ["N", 0.8294, 0.4961, 0.5786], ["N", 0.9944, 0.8299, 0.5774], ["N", 0.9981, 0.3328, 0.577], ["Ga", 0.1665, 0.6667, 0.5365], ["Ga", 0.3339, 0.9996, 0.537], ["Ga", 0.1673, 0.1661, 0.5361], ["Ga", 0.3338, 0.5009, 0.5366], ["Ga", 0.5001, 0.8338, 0.5369], ["Ga", 0.5001, 0.3328, 0.5372], ["Ga", 0.666, 0.6663, 0.5369], ["Ga", 0.8326, 0.9984, 0.5367], ["Ga", 0.6658, 0.1666, 0.5368], ["Ga", 0.8324, 0.499, 0.5371], ["Ga", 0.9992, 0.8329, 0.5365], ["Ga", 0.9997, 0.3338, 0.5361], ["N", 0.0, 0.5, 0.523], ["N", 0.1667, 0.8333, 0.523], ["N", 0.0, 0.0, 0.523], ["N", 0.1667, 0.3333, 0.523], ["N", 0.3333, 0.6667, 0.523], ["N", 0.3333, 0.1667, 0.523], ["N", 0.5, 0.5, 0.523], ["N", 0.6667, 0.8333, 0.523], ["N", 0.5, 0.0, 0.523], ["N", 0.6667, 0.3333, 0.523], ["N", 0.8333, 0.6667, 0.523], ["N", 0.8333, 0.1667, 0.523], ["Ga", 0.0, 0.5, 0.4818], ["Ga", 0.1667, 0.8333, 0.4818], ["Ga", 0.0, 0.0, 0.4818], ["Ga", 0.1667, 0.3333, 0.4818], ["Ga", 0.3333, 0.6667, 0.4818], ["Ga", 0.3333, 0.1667, 0.4818], ["Ga", 0.5, 0.5, 0.4818], ["Ga", 0.6667, 0.8333, 0.4818], ["Ga", 0.5, 0.0, 0.4818], ["Ga", 0.6667, 0.3333, 0.4818], ["Ga", 0.8333, 0.6667, 0.4818], ["Ga", 0.8333, 0.1667, 0.4818], ["N", 0.1667, 0.6667, 0.4683], ["N", 0.3333, 1.0, 0.4683], ["N", 0.1667, 0.1667, 0.4683], ["N", 0.3333, 0.5, 0.4683], ["N", 0.5, 0.8333, 0.4683], ["N", 0.5, 0.3333, 0.4683], ["N", 0.6667, 0.6667, 0.4683], ["N", 0.8333, 1.0, 0.4683], ["N", 0.6667, 0.1667, 0.4683], ["N", 0.8333, 0.5, 0.4683], ["N", 0.0, 0.8333, 0.4683], ["N", 1.0, 0.3333, 0.4683], ["Ga", 0.1667, 0.6667, 0.4271], ["Ga", 0.3333, 1.0, 0.4271], ["Ga", 0.1667, 0.1667, 0.4271], ["Ga", 0.3333, 0.5, 0.4271], ["Ga", 0.5, 0.8333, 0.4271], ["Ga", 0.5, 0.3333, 0.4271], ["Ga", 0.6667, 0.6667, 0.4271], ["Ga", 0.8333, 1.0, 0.4271], ["Ga", 0.6667, 0.1667, 0.4271], ["Ga", 0.8333, 0.5, 0.4271], ["Ga", 0.0, 0.8333, 0.4271], ["Ga", 1.0, 0.3333, 0.4271], ["N", 0.0, 0.5, 0.4136], ["N", 0.1667, 0.8333, 0.4136], ["N", 0.0, 0.0, 0.4136], ["N", 0.1667, 0.3333, 0.4136], ["N", 0.3333, 0.6667, 0.4136], ["N", 0.3333, 0.1667, 0.4136], ["N", 0.5, 0.5, 0.4136], ["N", 0.6667, 0.8333, 0.4136], ["N", 0.5, 0.0, 0.4136], ["N", 0.6667, 0.3333, 0.4136], ["N", 0.8333, 0.6667, 0.4136], ["N", 0.8333, 0.1667, 0.4136], ["Ga", 0.0, 0.5, 0.3723], ["Ga", 0.1667, 0.8333, 0.3723], ["Ga", 0.0, 0.0, 0.3723], ["Ga", 0.1667, 0.3333, 0.3723], ["Ga", 0.3333, 0.6667, 0.3723], ["Ga", 0.3333, 0.1667, 0.3723], ["Ga", 0.5, 0.5, 0.3723], ["Ga", 0.6667, 0.8333, 0.3723], ["Ga", 0.5, 0.0, 0.3723], ["Ga", 0.6667, 0.3333, 0.3723], ["Ga", 0.8333, 0.6667, 0.3723], ["Ga", 0.8333, 0.1667, 0.3723], ["N", 0.1667, 0.6667, 0.3588], ["N", 0.3333, 1.0, 0.3588], ["N", 0.1667, 0.1667, 0.3588], ["N", 0.3333, 0.5, 0.3588], ["N", 0.5, 0.8333, 0.3588], ["N", 0.5, 0.3333, 0.3588], ["N", 0.6667, 0.6667, 0.3588], ["N", 0.8333, 1.0, 0.3588], ["N", 0.6667, 0.1667, 0.3588], ["N", 0.8333, 0.5, 0.3588], ["N", 0.0, 0.8333, 0.3588], ["N", 1.0, 0.3333, 0.3588], ["H", 0.3333, 1.0, 0.3373], ["H", 0.1667, 0.1667, 0.3373], ["H", 0.3333, 0.5, 0.3373], ["H", 0.5, 0.8333, 0.3373], ["H", 0.6667, 0.6667, 0.3373], ["H", 0.6667, 0.1667, 0.3373], ["H", 0.8333, 0.5, 0.3373], ["H", 0.0, 0.8333, 0.3373], ["H", 1.0, 0.3333, 0.3373], ["Ga", 0.0024, 0.501, 0.0012], ["Ga", 0.168, 0.8333, 0.9985], ["Ga", 0.0037, 0.0022, 0.9991], ["Ga", 0.1704, 0.335, 0.0003], ["Ga", 0.3367, 0.6708, 0.0009], ["Ga", 0.3404, 0.1686, 0.9988], ["Ga", 0.5056, 0.506, 0.9995], ["Ga", 0.6695, 0.8386, 0.0001], ["Ga", 0.5007, 0.0022, 0.0017], ["Ga", 0.6689, 0.3378, 0.0022], ["Ga", 0.8365, 0.6705, 0.9998], ["Ga", 0.8303, 0.1692, 0.0003], ["N", 0.1695, 0.6694, 0.0138], ["N", 0.3322, 0.0, 0.0132], ["N", 0.1723, 0.1678, 0.0129], ["N", 0.3374, 0.5034, 0.0129], ["N", 0.5033, 0.8367, 0.0141], ["N", 0.5014, 0.3386, 0.0137], ["N", 0.6704, 0.6713, 0.0132], ["N", 0.8368, 0.003, 0.0132], ["N", 0.6657, 0.1695, 0.0147], ["N", 0.8368, 0.5051, 0.0139], ["N", 0.0029, 0.8356, 0.0127], ["N", 0.0029, 0.3342, 0.0136], ["Ga", 0.1671, 0.6676, 0.0547], ["Ga", 0.3325, 0.9999, 0.0544], ["Ga", 0.1676, 0.1665, 0.0542], ["Ga", 0.3339, 0.5003, 0.0544], ["Ga", 0.5007, 0.8338, 0.055], ["Ga", 0.4994, 0.3338, 0.0547], ["Ga", 0.6672, 0.6672, 0.0545], ["Ga", 0.8341, 0.0004, 0.0543], ["Ga", 0.6667, 0.1669, 0.0553], ["Ga", 0.834, 0.5012, 0.0549], ["Ga", 0.0007, 0.8338, 0.0542], ["Ga", 0.0005, 0.3333, 0.0546], ["N", 0.0, 0.5, 0.0682], ["N", 0.1667, 0.8333, 0.0682], ["N", 0.0, 0.0, 0.0682], ["N", 0.1667, 0.3333, 0.0682], ["N", 0.3333, 0.6667, 0.0682], ["N", 0.3333, 0.1667, 0.0682], ["N", 0.5, 0.5, 0.0682], ["N", 0.6667, 0.8333, 0.0682], ["N", 0.5, 0.0, 0.0682], ["N", 0.6667, 0.3333, 0.0682], ["N", 0.8333, 0.6667, 0.0682], ["N", 0.8333, 0.1667, 0.0682], ["Ga", 0.0, 0.5, 0.1095], ["Ga", 0.1667, 0.8333, 0.1095], ["Ga", 0.0, 0.0, 0.1095], ["Ga", 0.1667, 0.3333, 0.1095], ["Ga", 0.3333, 0.6667, 0.1095], ["Ga", 0.3333, 0.1667, 0.1095], ["Ga", 0.5, 0.5, 0.1095], ["Ga", 0.6667, 0.8333, 0.1095], ["Ga", 0.5, 0.0, 0.1095], ["Ga", 0.6667, 0.3333, 0.1095], ["Ga", 0.8333, 0.6667, 0.1095], ["Ga", 0.8333, 0.1667, 0.1095], ["N", 0.1667, 0.6667, 0.1229], ["N", 0.3333, 1.0, 0.1229], ["N", 0.1667, 0.1667, 0.1229], ["N", 0.3333, 0.5, 0.1229], ["N", 0.5, 0.8333, 0.1229], ["N", 0.5, 0.3333, 0.1229], ["N", 0.6667, 0.6667, 0.1229], ["N", 0.8333, 1.0, 0.1229], ["N", 0.6667, 0.1667, 0.1229], ["N", 0.8333, 0.5, 0.1229], ["N", 0.0, 0.8333, 0.1229], ["N", 1.0, 0.3333, 0.1229], ["Ga", 0.1667, 0.6667, 0.1642], ["Ga", 0.3333, 1.0, 0.1642], ["Ga", 0.1667, 0.1667, 0.1642], ["Ga", 0.3333, 0.5, 0.1642], ["Ga", 0.5, 0.8333, 0.1642], ["Ga", 0.5, 0.3333, 0.1642], ["Ga", 0.6667, 0.6667, 0.1642], ["Ga", 0.8333, 1.0, 0.1642], ["Ga", 0.6667, 0.1667, 0.1642], ["Ga", 0.8333, 0.5, 0.1642], ["Ga", 0.0, 0.8333, 0.1642], ["Ga", 1.0, 0.3333, 0.1642], ["N", 0.0, 0.5, 0.1777], ["N", 0.1667, 0.8333, 0.1777], ["N", 0.0, 0.0, 0.1777], ["N", 0.1667, 0.3333, 0.1777], ["N", 0.3333, 0.6667, 0.1777], ["N", 0.3333, 0.1667, 0.1777], ["N", 0.5, 0.5, 0.1777], ["N", 0.6667, 0.8333, 0.1777], ["N", 0.5, 0.0, 0.1777], ["N", 0.6667, 0.3333, 0.1777], ["N", 0.8333, 0.6667, 0.1777], ["N", 0.8333, 0.1667, 0.1777], ["Ga", 0.0, 0.5, 0.2189], ["Ga", 0.1667, 0.8333, 0.2189], ["Ga", 0.0, 0.0, 0.2189], ["Ga", 0.1667, 0.3333, 0.2189], ["Ga", 0.3333, 0.6667, 0.2189], ["Ga", 0.3333, 0.1667, 0.2189], ["Ga", 0.5, 0.5, 0.2189], ["Ga", 0.6667, 0.8333, 0.2189], ["Ga", 0.5, 0.0, 0.2189], ["Ga", 0.6667, 0.3333, 0.2189], ["Ga", 0.8333, 0.6667, 0.2189], ["Ga", 0.8333, 0.1667, 0.2189], ["N", 0.1667, 0.6667, 0.2324], ["N", 0.3333, 1.0, 0.2324], ["N", 0.1667, 0.1667, 0.2324], ["N", 0.3333, 0.5, 0.2324], ["N", 0.5, 0.8333, 0.2324], ["N", 0.5, 0.3333, 0.2324], ["N", 0.6667, 0.6667, 0.2324], ["N", 0.8333, 1.0, 0.2324], ["N", 0.6667, 0.1667, 0.2324], ["N", 0.8333, 0.5, 0.2324], ["N", 0.0, 0.8333, 0.2324], ["N", 1.0, 0.3333, 0.2324], ["H", 0.3333, 1.0, 0.2539], ["H", 0.1667, 0.1667, 0.2539], ["H", 0.3333, 0.5, 0.2539], ["H", 0.5, 0.8333, 0.2539], ["H", 0.6667, 0.6667, 0.2539], ["H", 0.6667, 0.1667, 0.2539], ["H", 0.8333, 0.5, 0.2539], ["H", 0.0, 0.8333, 0.2539], ["H", 1.0, 0.3333, 0.2539], ["O", 0.3379, 0.8823, 0.7431], ["In", 0.3251, 0.537, 0.7156], ["O", 0.9554, 0.5238, 0.8048], ["O", 0.7407, 0.3256, 0.9123], ["O", 0.2677, 0.5465, 0.8604], ["In", 0.4608, 0.6934, 0.8703], ["O", 0.5585, 0.7372, 0.91], ["Hf", 0.5662, 0.1822, 0.9377], ["O", 0.1476, 0.9763, 0.7364], ["O", 0.8289, 0.6732, 0.9598], ["Hf", 0.6929, 0.1618, 0.6544], ["O", 0.4941, 0.8859, 0.8558], ["O", 0.0077, 0.5123, 0.9627], ["O", 0.9607, 0.132, 0.7256], ["Hf", 0.3026, 0.0097, 0.7696], ["Hf", 0.5087, 0.0357, 0.7169], ["In", 0.7785, 0.6022, 0.7093], ["O", 0.8153, 0.1687, 0.9624], ["O", 0.0908, 0.8246, 0.6805], ["Hf", 0.8413, 0.338, 0.8244], ["O", 0.8558, 0.835, 0.9092], ["O", 0.1239, 0.8707, 0.7898], ["In", 0.9846, 0.4135, 0.7048], ["In", 0.0439, 0.8745, 0.9324], ["O", 0.1503, 0.2061, 0.8579], ["O", 0.1643, 0.3284, 0.627], ["Hf", 0.1727, 0.6528, 0.9367], ["In", 0.9798, 0.0206, 0.8785], ["In", 0.6264, 0.629, 0.8084], ["O", 0.6319, 0.7935, 0.6308], ["In", 0.3007, 0.4963, 0.6498], ["O", 0.1772, 0.3254, 0.9612], ["In", 0.3386, 0.9054, 0.8367], ["O", 0.1126, 0.4936, 0.9089], ["Hf", 0.8167, 0.9614, 0.7019], ["O", 0.3232, 0.6741, 0.6301], ["O", 0.4595, 0.6415, 0.6778], ["O", 0.6536, 0.3005, 0.6325], ["O", 0.5727, 0.1781, 0.6853], ["O", 0.133, 0.8339, 0.6289], ["O", 0.4598, 0.625, 0.7482], ["O", 0.0068, 0.0428, 0.6808], ["O", 0.3653, 0.8809, 0.6907], ["O", 0.1699, 0.6042, 0.7157], ["O", 0.155, 0.0265, 0.9006], ["O", 0.8431, 0.1835, 0.8044], ["In", 0.8711, 0.1659, 0.7608], ["In", 0.8421, 0.5022, 0.9388], ["Hf", 0.3073, 0.191, 0.8774], ["O", 0.4931, 0.3469, 0.8546], ["O", 0.9268, 0.859, 0.8447], ["O", 0.6409, 0.8194, 0.7992], ["In", 0.0077, 0.2009, 0.6539], ["O", 0.3301, 0.1408, 0.6304], ["Hf", 0.1713, 0.7862, 0.716], ["O", 0.8958, 0.3582, 0.7457], ["O", 0.0063, 0.0064, 0.9599], ["O", 0.5047, 0.4314, 0.7975], ["O", 0.0104, 0.6706, 0.9135], ["O", 0.8129, 0.653, 0.6313], ["O", 0.8336, 0.5401, 0.8605], ["O", 0.9338, 0.0207, 0.7802], ["Hf", 0.979, 0.6561, 0.6507], ["In", 0.6048, 0.8198, 0.7566], ["O", 0.3445, 0.0883, 0.8474], ["O", 0.8078, 0.017, 0.8583], ["In", 0.8309, 0.9788, 0.8172], ["O", 0.5002, 0.0052, 0.9627], ["O", 0.1649, 0.3916, 0.6846], ["O", 0.4351, 0.0298, 0.8017], ["O", 0.0064, 0.5235, 0.6297], ["Hf", 0.6515, 0.3782, 0.8806], ["O", 0.6487, 0.8238, 0.9609], ["In", 0.6642, 0.0632, 0.8732], ["O", 0.6065, 0.4823, 0.6801], ["In", 0.9908, 0.7274, 0.8193], ["O", 0.5978, 0.0388, 0.9138], ["O", 0.676, 0.3461, 0.9636], ["O", 0.6752, 0.2381, 0.8542], ["In", 0.7905, 0.7021, 0.8733], ["O", 0.4574, 0.1537, 0.7402], ["O", 0.9859, 0.1869, 0.9021], ["Hf", 0.6735, 0.6855, 0.936], ["O", 0.3062, 0.3482, 0.7316], ["O", 0.3404, 0.6923, 0.9621], ["O", 0.7812, 0.7697, 0.684], ["O", 0.0243, 0.0257, 0.6287], ["O", 0.1437, 0.7493, 0.8479], ["In", 0.8381, 0.4959, 0.7678], ["O", 0.6795, 0.3277, 0.8009], ["In", 0.4704, 0.8282, 0.658], ["In", 0.9814, 0.1747, 0.9441], ["O", 0.9813, 0.3815, 0.8567], ["O", 0.4791, 0.4795, 0.6312], ["O", 0.3315, 0.7836, 0.912], ["O", 0.6643, 0.0168, 0.7393], ["O", 0.3382, 0.1929, 0.7852], ["O", 0.9069, 0.5407, 0.686], ["O", 0.5174, 0.5203, 0.9594], ["O", 0.1572, 0.8165, 0.9594], ["In", 0.9561, 0.8585, 0.7614], ["O", 0.8249, 0.6823, 0.7912], ["O", 0.6139, 0.6627, 0.8514], ["O", 0.3028, 0.3562, 0.9009], ["O", 0.2856, 0.159, 0.6816], ["O", 0.4733, 0.2318, 0.9059], ["O", 0.6786, 0.5445, 0.9072], ["In", 0.3537, 0.3384, 0.941], ["O", 0.3837, 0.1858, 0.9601], ["O", 0.5317, 0.0026, 0.6312], ["O", 0.6589, 0.9755, 0.6815], ["O", 0.9652, 0.6876, 0.7377], ["O", 0.8717, 0.2425, 0.679], ["O", 0.6748, 0.4771, 0.7431], ["Hf", 0.1385, 0.365, 0.879], ["In", 0.049, 0.5823, 0.8748], ["Hf", 0.4832, 0.2448, 0.8161], ["O", 0.7826, 0.835, 0.7354], ["Hf", 0.4991, 0.8535, 0.9361], ["O", 0.8369, 0.1596, 0.6275], ["In", 0.4669, 0.3572, 0.7548], ["Hf", 0.1551, 0.0029, 0.6543], ["In", 0.4839, 0.2852, 0.6611], ["In", 0.162, 0.1569, 0.7156], ["Hf", 0.6428, 0.6479, 0.6545]]}, "definitions": "The barrier for holes is the channel's valence edge less the insulator's, and that for electrons is the insulator's conduction edge less the channel's. By our own rule, the glass's valence edge passes over one filled level for every 20 anions, which in oxides usually puts it 0.2 to 0.7 eV under the highest, and with nitrogen can put it further. Its conduction edge passes over up to as many empty levels that are spread over fewer than ten atoms.", "run_times": ["r²SCAN and HSE06 on the channel's crystal (4 atoms): 11 s on 16 vCPUs (Intel Xeon).", "melt, quench and vibrations of the glass with PET-MAD, 6 runs (108 atoms): 2,536 to 2,999 s each on 4 vCPUs (AMD EPYC).", "r²SCAN relaxation of the glass in the DFT code, 6 runs (108 atoms): 179 to 828 s each on 16 vCPUs (AMD EPYC, Intel Xeon).", "levels of the glass in the DFT code, once with HSE06 and twice with dielectric-dependent PBE0, 6 runs (108 atoms): 444 to 986 s each on 16 vCPUs (AMD EPYC, Intel Xeon).", "melt and quench of the insulator on the channel with PET-MAD, 10 runs (293 atoms): 1,024 to 2,036 s each on 16 vCPUs (AMD EPYC, Intel Xeon).", "r²SCAN relaxation of the stack in the DFT code, 10 runs (383 atoms): 410 to 1,141 s each on 16 vCPUs (AMD EPYC, Intel Xeon)."]}